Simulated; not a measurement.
{"formula": "Sr2Bi2O2S3", "space_group": "C2/m", "property": "point defect", "of": {"defect": "O on S's site", "site": ["S", "4i", 0.3705, 0, 0.2865]}, "method": {"name": "r²SCAN supercell at one k-point, searched from several starting structures in PBEsol, relaxed in VASP, given its energies by single points in our DFT code, corrected for its size, and set against HSE06's band edges", "program": "VASP 6.6.1 for the supercells' structures, with our DFT code for their energies, our DFT code for the band edges and the permittivity, and pydefect 0.10.1 for the correction", "known_error": "This sort of defect wasn't checked systematically, but donors' levels deeper than 0.1 eV were 0.4 eV from measured ones on average, and anion vacancies' 0.6 eV; formation energies were 0.5 eV off for Schottky and Frenkel pairs, nearly all in halides, and a like calculation of neutral oxygen vacancies was 0.8 eV off. All those tests but the oxygen vacancies' had VASP's energies for the supercells, and not our DFT code's. The cells weren't relaxed again in our DFT code, which would usually change the energies only slightly."}, "notes": ["O₂ is taken as no richer than at 1000 K and 1 bar, and all else is at 0 K.", "An electron that might trap itself beside it wasn't sought. Only the nearest neighbours are listed, so longer bonds may be left out.", "The remaining notes are on the crystal's structure and ground state.", "Without spin–orbit coupling, the gap in r²SCAN of a compound of Pb, Bi or Po can be far wider than the real one, as it is in PbTe and Bi₂Te₃.", "With spin–orbit coupling a gap in r²SCAN is usually too narrow, so it needn't be nearer the real one than the gap without."], "caution": "Some of these results are doubtful; see the notes after them.", "values": {"host_band_gap_eV": 2.08, "stable_charges": [0], "transition_levels": [], "formation_energy_with_fermi_level_at_valence_band_top_eV": {"0": 1.0}, "formation_energy_with_fermi_level_in_mid_gap_eV": 1.0, "growth_for_these_energies": {"favours_the_defect": "most", "chemical_potentials_from_elements_at_0_K_eV": {"O": -2.4, "S": -0.77}, "in_equilibrium_with": ["elemental Bi", "solid SrS from the Materials Project", "solid SrSO₄ from the Materials Project"]}, "opposite_growth": {"chemical_potentials_from_elements_at_0_K_eV": {"O": -2.4, "S": -0.75}, "in_equilibrium_with": ["solid SrS from the Materials Project", "solid Sr₄Bi₆S₁₃ (structure by analogy)"], "adds_to_formation_energy_eV": 0.03}}, "structure": {"cell": {"a": 13.143, "b": 3.981, "c": 9.514, "beta": 124.19}, "sites": [["Sr", "4i", 0.0981, 0, 0.3913], ["Bi", "4i", 0.3079, 0, 0.8642], ["O", "4i", 0.313, 0, 0.6509], ["S", "2a", 0, 0, 0], ["S", "4i", 0.3705, 0, 0.2865]], "relaxed_in": "r²SCAN", "starting_structure": "a calculated one, made by putting other elements into a structure from the Materials Project or the Crystallography Open Database and relaxing it with the learned potential PET-OMat"}, "ground_state": {"method": "r²SCAN", "program": "our DFT code", "energy_above_hull_meV_per_atom": 0, "magnetic_order": "none"}, "notes_on_the_results": {"notes": ["Charges from +2 to −2 were calculated, in a supercell of 54 atoms whose images lie 10.0 Å apart. There, at one mean-value k-point, away from Γ, VASP relaxed 17 defect structures with PBEsol, and then, with r²SCAN, the best at each charge that the defect held. A relaxation stops, often at its first step in the second functional, once it is predicted to gain under 4 meV more in the first or 8 meV in the second, and that gain is counted. One that runs out of steps may have up to 50 meV left. The size correction (after Kumagai and Oba) uses a static permittivity of 12 to 109 by axis. Of two sites it is on the one that is lowest at a charge of 0, by 0.09 eV in PBEsol. Its other charges were started only there, and on another site its levels may differ.", "Aligned by the mean electrostatic potential, HSE06's valence-band top lies 0.25 eV below r²SCAN's, and its conduction-band bottom 0.04 eV above r²SCAN's, whose gap is 1.78 eV with the supercell's settings. These values leave out spin–orbit coupling, which narrows the ground state's gap by 0.47 eV. Unless it is said below, a deep level stays put while those edges move, so its depth changes by that edge's shift.", "The formation energies and levels are from single points in our DFT code with r²SCAN, at the same k-point, on the structures that VASP relaxed: the perfect cell's and the defect's at charges of +2 and 0. The elements' energies are our DFT code's too, as the chemical potentials are. The structures, the spins and the orbitals that decide which states count are VASP's. So are r²SCAN's own gap and band edges above.", "The defect is neutral at every Fermi level, with no level in the gap.", "At a charge of 0, it has 2 Bi at 2.20 Å, where S had 2 Bi at 2.78 Å and 4 Sr at 3.25 to 3.48 Å (of which 4 Sr are now 3.73 to 3.83 Å away), and lies 0.6 Å off the site.", "With the Fermi level at the valence-band top, the formation energy is 3.04 eV at a charge of +2. By these runs that charge is never stable, and in a larger cell the defect may not keep it."]}, "run_times": {"this_property": ["Our DFT code, r²SCAN single point, 4 runs: from 7 s (9 atoms, 48 k-points) to 18 s (54 atoms, 1 k-point, charged cell) on 4 vCPUs, summing to 52 s.", "Our DFT code, HSE06 single point with band energies (9 atoms, 54 k-points, bands at 4 k-points): 1.7 min on 16 vCPUs (Intel Xeon).", "Our DFT code, r²SCAN single point with band energies (9 atoms, 108 k-points, bands at 4 k-points): 9 s on 4 vCPUs (Intel Xeon 6975P-C).", "Our DFT code, r²SCAN DFPT Γ-point phonons, permittivity and Born charges with their ground state (9 atoms, 81 k-points, further k-points of its own for the field's response): 54 s on 16 vCPUs (AMD EPYC).", "Our DFT code, r²SCAN DFPT Γ-point phonons with their ground state (9 atoms, 300 k-points): 41 s on 16 vCPUs (AMD EPYC).", "pydefect, finite-size charge corrections, 14 runs: 2 to 3 s each on 4 vCPUs, summing to 32 s.", "Its runs, timed or not, include those on the perfect crystal, and any on an element, but not those behind its hull of competing phases."]}}